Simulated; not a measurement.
{"material": "CuPd(110) on MoN(10−11) (δ-MoN structure)", "family": "metal films on conducting carbides and nitrides", "design": {"metal": "CuPd(110)", "substrate": "MoN(10-11)"}, "interface": "CuPd(110) on MoN(10−11) (δ-MoN structure)", "metal_structure": "caesium chloride", "model": "A clean film on a clean face, at 0 K. It is strained to a common cell with at least six of its atoms to a layer, and never to a smaller one or a multiple of that, even where the two lattices match, so it usually meets the face at many different sites. The work of adhesion is the work to part them, or twice the metal's surface energy if that is less. The contact angle follows from it by the Young–Dupré equation.", "method": "r²SCAN+rVV10 with PAW at 450 eV, in the DFT code. The learned potential PET-MAD searched for the face's reconstruction and the film's placing, and DFT relaxed the lowest that it found, with the ceramic's lower half held and the film's outer layers rigid. There is no dipole correction. Each material's crystal and surface energy, and an insulator's band edges, were calculated once beforehand, and aren't among this design's timed runs.", "check_against_measurements": {"summary": "The work of adhesion was compared with published wetting, mostly read at second hand (Samsonov 1980, Xiao 1996, Nicholas 1998, Frage 2002, and others). Nearly all is of liquid drops, whose works were divided by 0.78, the median ratio of the liquids' measured tensions to the calculated surface energies. Only six pairs on these crystals were scored, too few for a verdict. Changes between Ag, Cu, Co and Ni on TiN were 0.89 J/m² off, against 1.68 for predicting none. The one change of substrate was 2.7 J/m² off, against a single doubtful angle for Co on ZrN, so the least change is supported only for a change of metal. On TiN and TiC, Ag, Cu, Co and Sn came out 0.5 to 1.2 J/m² too high. Pairs that reacted in the laboratory or were disputed were left out, though some are allowed here, such as Co on TiC. The angle was not scored, and the height is unchecked. Those six are all on the rock salt structure. Two that were found later, Cu on Mo₂C and Ag on Ti₂SnC, were missed by 0.1 and 0.2 J/m². The second was calculated to wet fully, so its value is just twice silver's surface energy. The other structures are unchecked, as are films of Sb, Bi and compounds.", "properties": {"work of adhesion": {"bar": "missed, with an error in a change of 1.30 J/m² where at most 0.45 was allowed, on 4 independent changes where 8 were needed", "least_change_taken_as_resolved": "1.5 J/m²"}}}, "warnings": ["To fit the cell, the film is strained by over 7% in one direction, far more than a thick film would hold. The work to part is that strained film's, while the metal's surface energy, which sets the contact angle and caps the work of adhesion, is the unstrained one.", "The film is perfectly ordered, and none of its elements is let gather at a face. Its contact angle is only formal."], "work_of_adhesion_J_per_m2": 3.11, "work_to_part_J_per_m2": 3.11, "work_to_part_before_sides_relax_J_per_m2": 3.34, "work_to_part_by_PET_MAD_J_per_m2": 2.48, "given_back_as_sides_relax_J_per_m2": {"film": 0.14, "ceramic": 0.09}, "contact_angle_degrees": 54, "metal_surface_energy_J_per_m2": 1.95, "ceramic_surface_energy_mean_of_both_faces_J_per_m2": 2.66, "first_layer_above_highest_ceramic_atom_angstrom": 1.9, "first_layer_to_nearest_ceramic_atom": {"Cu–N": {"least_angstrom": 1.95, "mean_angstrom": 2.39, "film_atoms": 10, "film_atoms_near_the_least": 6, "near_means_within_angstrom": 0.35}, "Cu–Mo": {"least_angstrom": 2.48, "mean_angstrom": 2.68, "film_atoms": 10, "film_atoms_near_the_least": 10, "near_means_within_angstrom": 0.35}, "Pd–N": {"least_angstrom": 2.13, "mean_angstrom": 2.76, "film_atoms": 10, "film_atoms_near_the_least": 2, "near_means_within_angstrom": 0.35}, "Pd–Mo": {"least_angstrom": 2.62, "mean_angstrom": 2.73, "film_atoms": 10, "film_atoms_near_the_least": 10, "near_means_within_angstrom": 0.35}}, "in_the_top_angstrom_of_a_cell_of_the_bare_face": "4 N and 4 Mo", "area_angstrom2": 128.8, "film_principal_strains": [0.073, -0.0351], "angle_as_laid_between_film_shortest_in_plane_bond_and_face_shortest_repeat_degrees": 57.5, "k_mesh": [5, 1, 1], "crystals": ["MoN is indexed in P63mc, with a = 5.723 Å, c = 5.630 Å, as DFT relaxed it. It started from the Crystallography Open Database's entry 1532798, which PET-MAD relaxed first.", "CuPd is indexed in Pm-3m, with a = 2.966 Å, as DFT relaxed it. It started from the Crystallography Open Database's entry 9008813, which PET-MAD relaxed first."], "structure_relaxed_by_PET_MAD": {"cell_angstrom": [[-2.04, 5.347, 0.0], [-22.045, -5.347, 0.0], [0.0, 0.0, 29.276]], "elements": ["N", "N", "N", "N", "N", "N", "Mo", "Mo", "Mo", "Mo", "Mo", "Mo", "Mo", "Mo", "Mo", "Mo", "Mo", "Mo", "N", "N", "N", "N", "N", "N", "N", "N", "N", "N", "N", "N", "Mo", "Mo", "Mo", "Mo", "Mo", "Mo", "Mo", "Mo", "Mo", "Mo", "Mo", "Mo", "N", "N", "N", "N", "N", "N", "N", "N", "N", "N", "N", "N", "Mo", "Mo", "Mo", "Mo", "Mo", "Mo", "Mo", "Mo", "Mo", "Mo", "Mo", "Mo", "N", "N", "N", "N", "N", "N", "N", "N", "N", "N", "N", "N", "Mo", "Mo", "Mo", "Mo", "Mo", "Mo", "Mo", "Mo", "Mo", "Mo", "Mo", "Mo", "N", "N", "N", "N", "N", "N", "N", "N", "N", "N", "N", "N", "Mo", "Mo", "Mo", "Mo", "Mo", "Mo", "Mo", "Mo", "Mo", "Mo", "Mo", "Mo", "N", "N", "N", "N", "N", "N", "N", "N", "N", "N", "N", "N", "Mo", "Mo", "Mo", "Mo", "Mo", "Mo", "Mo", "Mo", "Mo", "Mo", "Mo", "Mo", "N", "N", "N", "N", "N", "N", "Pd", "Pd", "Pd", "Pd", "Pd", "Pd", "Pd", "Pd", "Pd", "Pd", "Cu", "Cu", "Cu", "Cu", "Cu", "Cu", "Cu", "Cu", "Cu", "Cu", "Pd", "Pd", "Pd", "Pd", "Pd", "Pd", "Pd", "Pd", "Pd", "Pd", "Cu", "Cu", "Cu", "Cu", "Cu", "Cu", "Cu", "Cu", "Cu", "Cu", "Pd", "Pd", "Pd", "Pd", "Pd", "Pd", "Pd", "Pd", "Pd", "Pd", "Cu", "Cu", "Cu", "Cu", "Cu", "Cu", "Cu", "Cu", "Cu", "Cu", "Pd", "Pd", "Pd", "Pd", "Pd", "Pd", "Pd", "Pd", "Pd", "Pd", "Cu", "Cu", "Cu", "Cu", "Cu", "Cu", "Cu", "Cu", "Cu", "Cu"], "positions_angstrom": [[-5.031, 4.206, 5.5], [-11.019, -1.142, 5.5], [-19.047, -1.142, 5.5], [-4.025, 1.526, 5.52], [-12.053, 1.526, 5.52], [-18.041, -3.822, 5.52], [-1.941, 2.321, 5.948], [-9.969, 2.321, 5.948], [-15.957, -3.026, 5.948], [-4.831, -0.323, 5.96], [-12.859, -0.323, 5.96], [-20.888, -0.323, 5.96], [-5.856, 2.369, 5.959], [-13.884, 2.369, 5.959], [-19.873, -2.978, 5.959], [-2.977, 4.99, 5.964], [-8.965, -0.358, 5.964], [-16.994, -0.358, 5.964], [-6.966, 0.403, 6.04], [-14.994, 0.403, 6.04], [-20.982, -4.945, 6.04], [-7.997, 3.076, 6.036], [-13.986, -2.271, 6.036], [-22.014, -2.271, 6.036], [-1.997, 0.79, 7.403], [-10.025, 0.79, 7.403], [-18.054, 0.79, 7.403], [-3.0, 3.429, 7.4], [-8.989, -1.918, 7.4], [-17.017, -1.918, 7.4], [-5.073, 4.184, 7.582], [-11.061, -1.164, 7.582], [-19.089, -1.164, 7.582], [-7.022, -1.127, 7.509], [-15.05, -1.127, 7.509], [-23.078, -1.127, 7.509], [-8.029, 1.51, 7.502], [-16.058, 1.51, 7.502], [-22.046, -3.837, 7.502], [-4.049, 1.525, 7.6], [-12.077, 1.525, 7.6], [-18.065, -3.823, 7.6], [-6.006, 2.297, 8.037], [-14.035, 2.297, 8.037], [-20.023, -3.05, 8.037], [-4.983, -0.368, 8.037], [-13.012, -0.368, 8.037], [-21.04, -0.368, 8.037], [-8.805, 2.761, 9.15], [-14.794, -2.587, 9.15], [-22.822, -2.587, 9.15], [-7.881, 0.061, 9.165], [-15.91, 0.061, 9.165], [-21.898, -5.287, 9.165], [-5.819, 0.828, 9.644], [-13.848, 0.828, 9.644], [-19.836, -4.519, 9.644], [-2.784, 3.406, 9.602], [-8.772, -1.941, 9.602], [-16.8, -1.941, 9.602], [-1.848, 0.952, 9.602], [-9.876, 0.952, 9.602], [-17.904, 0.952, 9.602], [-6.798, 3.532, 9.653], [-12.786, -1.815, 9.653], [-20.815, -1.815, 9.653], [-4.776, 4.304, 9.768], [-10.764, -1.044, 9.768], [-18.793, -1.044, 9.768], [-3.882, 1.582, 9.885], [-11.91, 1.582, 9.885], [-17.898, -3.766, 9.885], [-5.91, -0.737, 11.144], [-13.941, -0.735, 11.148], [-21.974, -0.723, 11.133], [-6.904, 1.956, 11.135], [-14.934, 1.961, 11.14], [-20.926, -3.376, 11.124], [-8.96, 2.653, 11.324], [-14.942, -2.682, 11.317], [-22.976, -2.662, 11.305], [-4.93, 2.781, 11.294], [-10.918, -2.574, 11.321], [-18.952, -2.561, 11.297], [-3.874, -0.015, 11.293], [-11.901, -0.023, 11.321], [-19.938, -0.008, 11.29], [-7.984, 0.051, 11.302], [-16.007, 0.065, 11.295], [-22.0, -5.264, 11.284], [-1.919, 0.818, 11.775], [-9.94, 0.782, 11.81], [-17.979, 0.802, 11.776], [-2.902, 3.506, 11.76], [-8.883, -1.876, 11.797], [-16.92, -1.857, 11.765], [-4.682, 1.267, 12.882], [-12.715, 1.256, 12.919], [-18.736, -4.057, 12.873], [-5.748, 3.922, 12.936], [-11.729, -1.435, 12.975], [-19.799, -1.398, 12.931], [-3.72, 4.703, 13.435], [-9.683, -0.695, 13.522], [-17.765, -0.662, 13.441], [-6.656, 1.983, 13.335], [-14.713, 1.975, 13.37], [-20.723, -3.312, 13.317], [-5.679, -0.602, 13.329], [-13.734, -0.622, 13.362], [-21.786, -0.559, 13.314], [-2.704, 2.072, 13.438], [-10.71, 2.02, 13.512], [-16.751, -3.296, 13.437], [-8.707, 2.77, 13.551], [-14.738, -2.582, 13.54], [-22.774, -2.502, 13.523], [-7.718, 0.09, 13.567], [-15.785, 0.088, 13.553], [-21.786, -5.182, 13.533], [-3.8, 3.168, 14.847], [-9.743, -2.234, 14.975], [-17.869, -2.205, 14.838], [-2.738, 0.508, 14.838], [-10.735, 0.45, 14.968], [-18.854, 0.479, 14.833], [-4.803, 1.151, 15.047], [-12.902, 1.134, 15.102], [-18.905, -4.159, 15.043], [-0.785, 1.291, 15.035], [-8.724, 1.252, 15.085], [-16.907, 1.221, 15.056], [-1.81, 3.947, 15.037], [-7.7, -1.452, 15.09], [-15.884, -1.473, 15.066], [-5.861, 3.914, 15.049], [-11.925, -1.456, 15.109], [-19.988, -1.389, 15.05], [-5.708, -0.676, 15.427], [-13.816, -0.712, 15.445], [-21.864, -0.629, 15.411], [-6.674, 2.028, 15.422], [-14.779, 1.988, 15.445], [-20.772, -3.276, 15.404], [-18.968, 4.727, 17.398], [-17.941, 2.051, 17.396], [-22.205, 0.103, 17.437], [-26.523, -1.448, 17.438], [-30.97, -2.899, 17.464], [-34.868, -4.468, 17.716], [-23.226, 2.774, 17.432], [-27.555, 1.219, 17.452], [-31.994, -0.22, 17.459], [-35.888, -1.793, 17.716], [-15.342, 1.472, 17.289], [-16.37, 4.147, 17.31], [-20.526, 2.558, 17.376], [-24.908, 0.584, 17.464], [-29.376, -0.778, 17.363], [-33.473, -2.35, 17.098], [-19.515, -0.106, 17.388], [-23.893, -2.102, 17.465], [-30.382, 1.891, 17.351], [-34.493, 0.325, 17.098], [-14.912, 0.079, 19.507], [-15.93, 2.748, 19.506], [-20.103, 1.133, 19.527], [-24.219, -0.576, 19.566], [-28.485, -2.039, 19.49], [-32.709, -3.658, 19.45], [-21.119, 3.804, 19.521], [-25.242, 2.097, 19.569], [-29.506, 0.638, 19.496], [-33.728, -0.984, 19.449], [-17.499, 0.631, 19.574], [-18.516, 3.304, 19.572], [-22.636, 1.595, 19.579], [-26.821, 0.01, 19.58], [-31.057, -1.469, 19.594], [-35.267, -3.118, 19.735], [-21.613, -1.084, 19.577], [-27.844, 2.691, 19.58], [-32.077, 1.202, 19.596], [-36.29, -0.446, 19.734], [-19.434, 4.432, 21.679], [-18.414, 1.758, 21.679], [-22.619, 0.154, 21.679], [-26.824, -1.451, 21.679], [-31.029, -3.055, 21.679], [-35.234, -4.659, 21.679], [-23.639, 2.827, 21.679], [-27.844, 1.223, 21.679], [-32.049, -0.381, 21.679], [-36.254, -1.985, 21.679], [-15.802, 1.223, 21.679], [-16.822, 3.897, 21.679], [-21.027, 2.293, 21.679], [-25.232, 0.688, 21.679], [-29.436, -0.916, 21.679], [-33.641, -2.52, 21.679], [-20.006, -0.381, 21.679], [-24.211, -1.985, 21.679], [-30.456, 1.758, 21.679], [-34.661, 0.154, 21.679], [-15.292, -0.114, 23.776], [-16.312, 2.56, 23.776], [-20.517, 0.956, 23.776], [-24.722, -0.648, 23.776], [-28.926, -2.253, 23.776], [-33.131, -3.857, 23.776], [-21.537, 3.63, 23.776], [-25.742, 2.025, 23.776], [-29.946, 0.421, 23.776], [-34.151, -1.183, 23.776], [-17.904, 0.421, 23.776], [-18.924, 3.095, 23.776], [-23.129, 1.49, 23.776], [-27.334, -0.114, 23.776], [-31.539, -1.718, 23.776], [-35.744, -3.322, 23.776], [-22.109, -1.183, 23.776], [-28.354, 2.56, 23.776], [-32.559, 0.956, 23.776], [-36.764, -0.648, 23.776]]}, "structure_relaxed_by_DFT": {"cell_angstrom": [[-2.04, 5.347, 0.0], [-22.045, -5.347, 0.0], [0.0, 0.0, 29.276]], "elements": ["N", "N", "N", "N", "N", "N", "Mo", "Mo", "Mo", "Mo", "Mo", "Mo", "Mo", "Mo", "Mo", "Mo", "Mo", "Mo", "N", "N", "N", "N", "N", "N", "N", "N", "N", "N", "N", "N", "Mo", "Mo", "Mo", "Mo", "Mo", "Mo", "Mo", "Mo", "Mo", "Mo", "Mo", "Mo", "N", "N", "N", "N", "N", "N", "N", "N", "N", "N", "N", "N", "Mo", "Mo", "Mo", "Mo", "Mo", "Mo", "Mo", "Mo", "Mo", "Mo", "Mo", "Mo", "N", "N", "N", "N", "N", "N", "N", "N", "N", "N", "N", "N", "Mo", "Mo", "Mo", "Mo", "Mo", "Mo", "Mo", "Mo", "Mo", "Mo", "Mo", "Mo", "N", "N", "N", "N", "N", "N", "N", "N", "N", "N", "N", "N", "Mo", "Mo", "Mo", "Mo", "Mo", "Mo", "Mo", "Mo", "Mo", "Mo", "Mo", "Mo", "N", "N", "N", "N", "N", "N", "N", "N", "N", "N", "N", "N", "Mo", "Mo", "Mo", "Mo", "Mo", "Mo", "Mo", "Mo", "Mo", "Mo", "Mo", "Mo", "N", "N", "N", "N", "N", "N", "Pd", "Pd", "Pd", "Pd", "Pd", "Pd", "Pd", "Pd", "Pd", "Pd", "Cu", "Cu", "Cu", "Cu", "Cu", "Cu", "Cu", "Cu", "Cu", "Cu", "Pd", "Pd", "Pd", "Pd", "Pd", "Pd", "Pd", "Pd", "Pd", "Pd", "Cu", "Cu", "Cu", "Cu", "Cu", "Cu", "Cu", "Cu", "Cu", "Cu", "Pd", "Pd", "Pd", "Pd", "Pd", "Pd", "Pd", "Pd", "Pd", "Pd", "Cu", "Cu", "Cu", "Cu", "Cu", "Cu", "Cu", "Cu", "Cu", "Cu", "Pd", "Pd", "Pd", "Pd", "Pd", "Pd", "Pd", "Pd", "Pd", "Pd", "Cu", "Cu", "Cu", "Cu", "Cu", "Cu", "Cu", "Cu", "Cu", "Cu"], "positions_angstrom": [[-5.031, 4.206, 5.5], [-11.019, -1.142, 5.5], [-19.047, -1.142, 5.5], [-4.025, 1.526, 5.52], [-12.053, 1.526, 5.52], [-18.041, -3.822, 5.52], [-1.941, 2.321, 5.948], [-9.969, 2.321, 5.948], [-15.957, -3.026, 5.948], [-4.831, -0.323, 5.96], [-12.859, -0.323, 5.96], [-20.888, -0.323, 5.96], [-5.856, 2.369, 5.959], [-13.884, 2.369, 5.959], [-19.873, -2.978, 5.959], [-2.977, 4.99, 5.964], [-8.965, -0.358, 5.964], [-16.994, -0.358, 5.964], [-6.966, 0.403, 6.04], [-14.994, 0.403, 6.04], [-20.982, -4.945, 6.04], [-7.997, 3.076, 6.036], [-13.986, -2.271, 6.036], [-22.014, -2.271, 6.036], [-1.997, 0.79, 7.403], [-10.025, 0.79, 7.403], [-18.054, 0.79, 7.403], [-3.0, 3.429, 7.4], [-8.989, -1.918, 7.4], [-17.017, -1.918, 7.4], [-5.073, 4.184, 7.582], [-11.061, -1.164, 7.582], [-19.089, -1.164, 7.582], [-7.022, -1.127, 7.509], [-15.05, -1.127, 7.509], [-23.078, -1.127, 7.509], [-8.029, 1.51, 7.502], [-16.058, 1.51, 7.502], [-22.046, -3.837, 7.502], [-4.049, 1.525, 7.6], [-12.077, 1.525, 7.6], [-18.065, -3.823, 7.6], [-6.006, 2.297, 8.037], [-14.035, 2.297, 8.037], [-20.023, -3.05, 8.037], [-4.983, -0.368, 8.037], [-13.012, -0.368, 8.037], [-21.04, -0.368, 8.037], [-8.805, 2.761, 9.15], [-14.794, -2.587, 9.15], [-22.822, -2.587, 9.15], [-7.881, 0.061, 9.165], [-15.91, 0.061, 9.165], [-21.898, -5.287, 9.165], [-5.819, 0.828, 9.644], [-13.848, 0.828, 9.644], [-19.836, -4.519, 9.644], [-2.784, 3.406, 9.602], [-8.772, -1.941, 9.602], [-16.8, -1.941, 9.602], [-1.848, 0.952, 9.602], [-9.876, 0.952, 9.602], [-17.904, 0.952, 9.602], [-6.798, 3.532, 9.653], [-12.786, -1.815, 9.653], [-20.815, -1.815, 9.653], [-4.776, 4.304, 9.768], [-10.764, -1.044, 9.768], [-18.793, -1.044, 9.768], [-3.882, 1.582, 9.885], [-11.91, 1.582, 9.885], [-17.898, -3.766, 9.885], [-5.905, -0.744, 11.125], [-13.934, -0.741, 11.129], [-21.968, -0.727, 11.119], [-6.886, 1.965, 11.134], [-14.913, 1.967, 11.134], [-20.91, -3.366, 11.126], [-8.917, 2.628, 11.328], [-14.904, -2.703, 11.323], [-22.94, -2.679, 11.318], [-4.934, 2.788, 11.308], [-10.919, -2.564, 11.319], [-18.955, -2.554, 11.314], [-3.879, -0.017, 11.302], [-11.903, -0.025, 11.315], [-19.941, -0.012, 11.303], [-7.956, 0.068, 11.306], [-15.983, 0.085, 11.304], [-21.974, -5.244, 11.305], [-1.91, 0.824, 11.767], [-9.924, 0.783, 11.794], [-17.964, 0.804, 11.767], [-2.873, 3.509, 11.754], [-8.843, -1.878, 11.782], [-16.884, -1.859, 11.756], [-4.705, 1.268, 12.861], [-12.724, 1.25, 12.872], [-18.743, -4.065, 12.85], [-5.767, 3.922, 12.922], [-11.74, -1.444, 12.934], [-19.813, -1.413, 12.917], [-3.711, 4.72, 13.41], [-9.671, -0.688, 13.468], [-17.744, -0.657, 13.412], [-6.666, 1.985, 13.329], [-14.714, 1.955, 13.341], [-20.726, -3.348, 13.31], [-5.684, -0.586, 13.324], [-13.732, -0.61, 13.339], [-21.789, -0.558, 13.312], [-2.681, 2.065, 13.433], [-10.69, 2.003, 13.482], [-16.72, -3.309, 13.43], [-8.7, 2.765, 13.55], [-14.715, -2.596, 13.548], [-22.764, -2.508, 13.541], [-7.716, 0.096, 13.54], [-15.771, 0.081, 13.537], [-21.787, -5.182, 13.532], [-3.792, 3.174, 14.803], [-9.747, -2.245, 14.906], [-17.835, -2.198, 14.801], [-2.758, 0.494, 14.797], [-10.76, 0.423, 14.899], [-18.846, 0.469, 14.793], [-4.83, 1.172, 15.004], [-12.909, 1.161, 15.026], [-18.918, -4.115, 15.003], [-0.792, 1.296, 15.049], [-8.736, 1.237, 15.057], [-16.884, 1.211, 15.04], [-1.799, 3.951, 15.039], [-7.702, -1.46, 15.051], [-15.847, -1.485, 15.036], [-5.854, 3.858, 15.0], [-11.892, -1.51, 15.019], [-19.947, -1.429, 14.996], [-5.674, -0.674, 15.424], [-13.741, -0.698, 15.433], [-21.798, -0.606, 15.401], [-6.684, 1.999, 15.432], [-14.753, 1.973, 15.437], [-20.763, -3.279, 15.402], [-18.948, 4.741, 17.342], [-17.925, 2.071, 17.346], [-22.186, 0.082, 17.378], [-26.374, -1.434, 17.293], [-30.9, -2.857, 17.393], [-34.83, -4.452, 17.633], [-23.195, 2.755, 17.377], [-27.404, 1.238, 17.305], [-31.918, -0.179, 17.386], [-35.85, -1.781, 17.638], [-15.316, 1.491, 17.254], [-16.336, 4.173, 17.254], [-20.501, 2.558, 17.323], [-24.809, 0.609, 17.431], [-29.266, -0.739, 17.313], [-33.427, -2.322, 17.025], [-19.483, -0.105, 17.32], [-23.779, -2.077, 17.422], [-30.274, 1.927, 17.314], [-34.449, 0.344, 17.031], [-14.926, 0.076, 19.425], [-15.945, 2.75, 19.424], [-20.124, 1.118, 19.429], [-24.252, -0.602, 19.484], [-28.484, -2.039, 19.406], [-32.683, -3.646, 19.349], [-21.143, 3.793, 19.425], [-25.276, 2.073, 19.489], [-29.499, 0.636, 19.411], [-33.7, -0.971, 19.347], [-17.514, 0.622, 19.492], [-18.535, 3.296, 19.494], [-22.664, 1.57, 19.504], [-26.856, -0.009, 19.461], [-31.041, -1.464, 19.522], [-35.243, -3.108, 19.643], [-21.643, -1.105, 19.502], [-27.882, 2.673, 19.461], [-32.06, 1.206, 19.522], [-36.262, -0.433, 19.642], [-19.438, 4.43, 21.573], [-18.418, 1.756, 21.573], [-22.623, 0.152, 21.573], [-26.828, -1.453, 21.573], [-31.033, -3.057, 21.573], [-35.238, -4.661, 21.573], [-23.643, 2.825, 21.573], [-27.848, 1.221, 21.573], [-32.053, -0.383, 21.573], [-36.258, -1.987, 21.573], [-15.806, 1.221, 21.573], [-16.826, 3.895, 21.573], [-21.031, 2.29, 21.573], [-25.236, 0.686, 21.573], [-29.441, -0.918, 21.573], [-33.646, -2.522, 21.573], [-20.011, -0.383, 21.573], [-24.216, -1.988, 21.573], [-30.461, 1.756, 21.573], [-34.666, 0.152, 21.573], [-15.296, -0.116, 23.67], [-16.316, 2.558, 23.67], [-20.521, 0.954, 23.67], [-24.726, -0.65, 23.67], [-28.931, -2.255, 23.67], [-33.136, -3.859, 23.67], [-21.541, 3.627, 23.67], [-25.746, 2.023, 23.67], [-29.951, 0.419, 23.67], [-34.156, -1.185, 23.67], [-17.908, 0.419, 23.67], [-18.928, 3.093, 23.67], [-23.133, 1.488, 23.67], [-27.338, -0.116, 23.67], [-31.543, -1.72, 23.67], [-35.748, -3.324, 23.67], [-22.113, -1.185, 23.67], [-28.358, 2.558, 23.67], [-32.563, 0.954, 23.67], [-36.768, -0.651, 23.67]]}, "run_times": ["search of a film's placings with PET-MAD (224 atoms): 232 s on 16 vCPUs (AMD EPYC).", "r²SCAN+rVV10 relaxation of a slab, 5 runs (80 to 224 atoms): 158 to 1,104 s each on 16 vCPUs (AMD EPYC, Intel Xeon)."]}